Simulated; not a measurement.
{"formula": "SbO(AsO4)", "space_group": "P2_12_12_1", "property": "surface energy and band edges", "of": {"face": "(0 0 1)", "termination": "2 O, with Sb at 0.67 Å beneath it as cut"}, "method": {"name": "r²SCAN on a slab, with HSE06 for the band edges that are marked so", "program": "dft", "known_error": "In our tests on ten faces, ionisation energies were on average 0.4 eV off in HSE06 and 0.8 in r²SCAN, and up to 1.1 and 1.7 too low (MgO), and seven faces' affinities 0.3 and 0.4 eV off on average, and up to 0.9 and 1.2; the surface energy is untested."}, "notes": ["The band edges are the crystal's own, and leave out the face's states in the gap.", "The cut breaks 9.2 Sb–O (1.93 to 2.00 Å) bonds per nm², for the two new faces together.", "The slab is bare and stoichiometric. A learned potential (PET-OMat) chose its cut and starting positions, from which r²SCAN relaxed it, with its middle held. A reconstruction may have been missed.", "The values leave out spin–orbit coupling.", "The remaining notes are on the crystal's structure and ground state.", "The gap in r²SCAN is typically 20 to 30% too narrow, by our tests."], "caution": "Some of these results are doubtful; see the notes after them.", "values": {"surface_energy_J_per_m2": 1.05, "ionisation_energy_eV": 9.79, "electron_affinity_eV": 6.97, "ionisation_energy_hse06_eV": 10.75, "electron_affinity_hse06_eV": 6.78, "gap_at_face_eV": 1.64, "filled_surface_states_above_valence_top_eV": 1.18, "tensile_surface_stress_averaged_over_directions_N_per_m": -0.6, "outer_atoms_move_out_from_slab_middle_A": {"O": {"least": -0.34, "greatest": 0.33}}}, "structure": {"cell": {"a": 4.923, "b": 8.789, "c": 9.215}, "sites": [["Sb", "4a", 0.1171, 0.152, 0.3972], ["As", "4a", 0.1069, 0.5291, 0.7879], ["O", "4a", 0.0503, 0.5011, 0.9675], ["O", "4a", 0.0797, 0.8243, 0.0283], ["O", "4a", 0.1778, 0.6123, 0.2454], ["O", "4a", 0.1869, 0.0201, 0.8061], ["O", "4a", 0.2226, 0.706, 0.7494]], "relaxed_in": "r²SCAN", "starting_structure": "a calculated one from the Materials Project", "slab": {"atoms": 84, "thickness_A": 27.6, "surface_cell": {"a": 4.92, "b": 8.79, "gamma": 90.0}}}, "ground_state": {"method": "r²SCAN", "program": "dft", "energy_above_hull_meV_per_atom": 0, "magnetic_order": "none"}, "notes_on_the_results": {"notes": ["Relaxing moves O atoms by up to 1.5 Å, so the values are of a face that has rearranged, and may no longer end as it was cut.", "The remaining notes are on the crystal's structure and ground state.", "Only estimates put some other structures of this formula higher, so one may still be lower. They rest partly on a stored DFT result in the DFT code's r²SCAN+rVV10, shifted by a fit to the scale of the DFT code's r²SCAN, and partly on a structure that a learned potential relaxed, and DFT didn't."]}, "run_times": {"this_property": ["The learned potential PET-OMat, first guess at the structure, which DFT may not use (28 atoms): 13 s on 4 vCPUs (Intel Xeon).", "The learned potential PET-OMat, screening and relaxations of candidate slabs, 3 runs (at most 128 atoms): from 3.3 min (1 face) to 12 min (13 faces) on 16 vCPUs, summing to 20 min.", "r²SCAN relaxation in a fixed cell, 8 runs (cell with vacuum): from 32 s (56 atoms, 8 k-points, 7 steps) to 3.7 min (84 atoms, 15 k-points, 8 steps) on 16 vCPUs (AMD EPYC), summing to 12 min.", "r²SCAN single point, 12 runs: from 13 s (56 atoms, 6 k-points, cell with vacuum) to 2.7 min (84 atoms, 55 k-points, cell with vacuum) on 16 vCPUs (AMD EPYC), summing to 10 min.", "r²SCAN single point, 2 runs (28 atoms, 45 k-points): 22 to 24 s each on 4 vCPUs (AMD EPYC).", "r²SCAN single point with band energies, 3 runs (84 atoms, cell with vacuum): from 1.8 min (15 k-points, bands at 22 k-points) to 3.4 min (55 k-points, bands at 18 k-points) on 16 vCPUs (AMD EPYC), summing to 7.3 min.", "r²SCAN single point with band energies (28 atoms, 45 k-points, bands at 1 k-point): 26 s on 4 vCPUs (AMD EPYC).", "HSE06 single point with band energies (28 atoms, 45 k-points, bands at 1 k-point): 60 s on 16 vCPUs (AMD EPYC).", "HSE06 single point, 3 runs (56 atoms, cell with vacuum): from 97 s (6 k-points) to 4.0 min (10 k-points) on 16 vCPUs (AMD EPYC), summing to 8.7 min.", "Together these used 16 vCPU-hours.", "These runs were for 4 cuts of its faces together."]}}